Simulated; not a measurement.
{"formula": "Y8Ge3SeS4", "space_group": "R-3m", "property": "orbital make-up of the electronic states", "method": {"name": "r²SCAN, with Löwdin's projections of the states", "program": "our DFT code", "known_error": "In our tests on 61 crystals, our DFT code and VASP agreed within 0.05 eV on a centre and 1 point on a share nine times in ten, but another choice of orbitals often changes a share by 10 to 60% of itself, and typically moves a centre by 0.1 eV, or by 0.3 for an early metal's d and 0.7 for a metal's p."}, "notes": ["Our DFT code projects the states on free atoms' orbitals, made orthogonal by Löwdin's method, and our own script averages over energy, so counts and shares are approximate.", "A shell's centre is the mean energy of the middle 80% of its filled states, over all its element's atoms, and its marks are the means around their 10% and 90% points. Its count includes its share of the bonds, so a formally empty shell has one too.", "Energies are from the Fermi level, and states are counted down to −17 eV. A shell may have gaps between its marks, so its centre is a mean and needn't be a level. Weight in a distant band can pull a mark far out, and the centre too.", "Densities of states are of both spins, and are converged to about 5%, except beside narrow peaks and in dips. Those at the Fermi level are averaged over about 0.1 eV, so beside a steep edge they take in its tail.", "The rest of the states lies in shells that aren't named, such as most elements' outer s, or in no orbital, as between the atoms. Most metals' empty p shells aren't projected on, so their neighbours' counts and shares take in part of that weight.", "The d shell of Y is wide enough to take in part of the neighbours' states, so its weight in the filled states and at the Fermi level can be too high.", "These states are calculated without spin–orbit coupling, which would split Se 4p."], "values": {"filled_shells": {"Y 4d": {"electrons_per_atom": 2.0, "centre_eV": null, "lower_mark_eV": null, "upper_mark_eV": -0.7}, "Ge 4s": {"electrons_per_atom": 1.3, "centre_eV": -8.37, "lower_mark_eV": -8.8, "upper_mark_eV": -7.2}, "Ge 4p": {"electrons_per_atom": 3.2, "centre_eV": -1.89, "lower_mark_eV": -3.2, "upper_mark_eV": -1.0}, "Se 4p": {"electrons_per_atom": 4.6, "centre_eV": -4.76, "lower_mark_eV": -5.8, "upper_mark_eV": -3.9}, "S 3p": {"electrons_per_atom": 4.7, "centre_eV": -4.97, "lower_mark_eV": -5.8, "upper_mark_eV": -4.0}}, "states_at_the_fermi_level_per_eV_per_atom": 0.22, "mean_states_per_eV_per_atom_in_ranges_from_the_fermi_level": {"−1.5 to 0 eV": 0.26, "−0.3 to 0 eV": 0.19, "0 to 0.3 eV": 0.28, "0 to 1.5 eV": 0.41}, "shares_at_the_fermi_level_percent": {"Y 4d": 78, "Ge 4p": 10, "S 3p": 5, "Se 4p": 1, "the rest": 6}, "states_at_the_fermi_level_per_eV_per_atom_of_its_element": {"Y 4d": 0.34, "Ge 4s": 0.001, "Ge 4p": 0.11, "Se 4p": 0.048, "S 3p": 0.046}}, "structure": {"cell": {"a": 8.102, "c": 19.711}, "sites": [["Y", "6c", 0, 0, 0.249], ["Y", "18h", 0.1629, 0.8371, 0.0838], ["Ge", "9d", 0.5, 0, 0.5], ["Se", "3b", 0, 0, 0.5], ["S", "3a", 0, 0, 0], ["S", "9e", 0.5, 0, 0]], "relaxed_in": "r²SCAN", "starting_structure": "a calculated one from the Alexandria database"}, "ground_state": {"method": "r²SCAN", "program": "our DFT code", "energy_above_hull_meV_per_atom": 20, "magnetic_order": "none"}, "notes_on_the_results": {"notes": ["Part of Y 4d lies far down, among the s bands, which pull its lower mark down to −9.4 eV, and can pull its centre too, which comes out at −3.37 eV, so neither is given as a value.", "Within 1.5 eV of the Fermi level the density of states, per eV and atom and averaged over about 0.1 eV, is highest (0.59) at the upper end of that range. Within 1.5 eV of the Fermi level it is lowest (0.11) at −0.70 eV."]}, "run_times": {"this_property": ["Our DFT code, r²SCAN single point with density of states (16 atoms, 6×6×6 k-mesh, 10×10×10 k-mesh for the density of states): 41 s on 16 vCPUs (AMD EPYC)."]}}